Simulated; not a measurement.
{"formula": "Ba2GaAl4Si3", "space_group": "P-4m2", "property": "relaxed structure and formation energy", "method": {"name": "r²SCAN", "program": "dft", "known_error": "On alloys and other crystals with few anions or none in our tests, it missed measured formation enthalpies by 0.05 eV per atom and volumes by 1.5% on average. Its competing phases and elements may have used any of our builds. Put on one zero, their energies agreed within 0.13 meV per atom in nine of ten, but about one magnetic run in fifty ended in another state."}, "notes": ["A learned potential took the relaxation's first steps, and DFT finished it. No distortion of lower symmetry was looked for, except any that an order of spins or orbitals brings, so the crystal may be unstable against one.", "The hull is built from a list of measured and predicted phases of these elements, in the same method. Most of those were relaxed by a learned potential and then loosely by DFT, which in a few left the potential's cell as it was.", "The states at the Fermi level are averaged over about 0.1 eV.", "A label such as Al1 counts that element's sites, in the structure's order.", "Our list of phases has no other structure of this formula, so none was compared."], "structure": {"cell": {"a": 4.666, "c": 10.168}, "sites": [["Ba", "2g", 0, 0.5, 0.243], ["Ga", "1a", 0, 0, 0], ["Al", "1c", 0.5, 0.5, 0.5], ["Al", "1d", 0, 0, 0.5], ["Al", "2g", 0, 0.5, 0.8792], ["Si", "1b", 0.5, 0.5, 0], ["Si", "2g", 0, 0.5, 0.6202]], "relaxed_in": "r²SCAN", "before_relaxation": {"source": "a calculated one from the Alexandria database", "space_group": "P-4m2", "cell": {"a": 4.69, "c": 10.191}, "sites": [["Ba", "2g", 0, 0.5, 0.2454], ["Ga", "1a", 0, 0, 0], ["Al", "1c", 0.5, 0.5, 0.5], ["Al", "1d", 0, 0, 0.5], ["Al", "2g", 0, 0.5, 0.8776], ["Si", "1b", 0.5, 0.5, 0], ["Si", "2g", 0, 0.5, 0.6184]]}}, "values": {"formation_energy_eV_per_atom": -0.297, "energy_above_hull_meV_per_atom": 90, "cohesive_energy_eV_per_atom": 3.83, "band_gap_eV": 0.0, "states_at_fermi_level_per_eV_per_atom": 0.32, "unenhanced_sommerfeld_coefficient_mJ_per_K2_per_mol_of_atoms": 0.76, "density_g_per_cm3": 4.02, "volume_Å3_per_atom": 22.14, "magnetic_order": "none", "dimensions_of_bonding": 3, "is_polar": false, "nearest_neighbours_Å": {"Al–Si": 2.63, "Ga–Al": 2.64, "Ba–Ga": 3.4}, "neighbours": {"Ba": "2 Ga at 3.40 Å, 6 Si (2 at 3.40 and 4 at 3.58 Å) and 9 Al (4 at 3.50, 4 at 3.53 and 1 at 3.70 Å) [1 more Si at 3.83 Å]", "Ga": "4 Al at 2.64 Å, 4 Si at 3.30 Å and 4 Ba at 3.40 Å", "Al1 and Al2": "4 Si at 2.63 Å, 4 Al at 3.30 Å and 4 Ba at 3.50 Å", "Al3": "3 Si (1 at 2.63 and 2 at 2.64 Å), 2 Ga at 2.64 Å and 5 Ba (4 at 3.53 and 1 at 3.70 Å)", "Si1": "4 Al at 2.64 Å, 4 Ga at 3.30 Å and 4 Ba at 3.40 Å", "Si2": "5 Al at 2.63 Å and 4 Ba at 3.58 Å [1 more Ba at 3.83 Å]"}, "lowest_mixture_of_other_formulas": [{"formula": "BaAl2Si2", "space_group": "Pnma", "share_of_atoms": 0.75, "formation_energy_eV_per_atom": -0.369, "structure_is_from": "the Materials Project"}, {"formula": "BaGa2Al2", "space_group": "I4/mmm", "share_of_atoms": 0.25, "formation_energy_eV_per_atom": -0.438, "structure_is_from": "the Materials Project"}], "energy_above_that_mixture_meV_per_atom": 90}, "notes_on_the_results": {"notes": ["The formation energy is relative to bcc Ba, α-Ga, fcc Al and diamond Si.", "No moments survive from a start with parallel spins."]}, "run_times": {"relaxation_and_ground_state": ["The learned potential PET-MAD, first guess at the structure, which DFT may not use (10 atoms): 13 s on 4 vCPUs (AMD EPYC).", "r²SCAN single point, 4 runs (10 atoms): from 10 s (144 k-points, light settings) to 30 s (384 k-points) on 4 vCPUs (Intel Xeon), summing to 83 s.", "r²SCAN relaxation (10 atoms, 192 k-points, 5 steps): 5 s on 16 vCPUs (AMD EPYC).", "r²SCAN single point with band energies (10 atoms, 196 k-points, bands at 121 k-points): 15 s on 16 vCPUs (Intel Xeon).", "Together these used 12 vCPU-minutes."]}}